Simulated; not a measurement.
{"formula": "K3LiP2O7", "space_group": "C222_1", "property": "lattice thermal conductivity", "of": {"temperature_K": 300}, "method": {"name": "the phonons' Boltzmann equation by relaxation times, with three-phonon and isotope scattering, and wave-like tunnelling between branches, on forces from r²SCAN", "program": "The DFT code and phono3py 4.13, with our own scripts for the force constants", "known_error": "In our tests near 300 K, some in PBEsol, crystals that were too anharmonic for this method or had imaginary modes came out at 0.3 to 4 times the measured value."}, "notes": ["The crystal is taken as perfectly ordered, and any mixing of its elements on one kind of site, as in a solid solution, would usually lower the conductivity, and greatly if their masses differ widely.", "An element's sites are numbered in the order in which the structure lists them.", "Wavevectors q are in the reciprocal axes of the conventional cell. After ≡ comes the shortest equivalent one.", "The remaining notes are on the crystal's structure and ground state.", "The gap in r²SCAN is typically 20 to 30% too narrow, by our tests."], "caution": "Some of these results are doubtful; see the notes after them.", "structure": {"cell": {"a": 6.051, "b": 9.304, "c": 13.319}, "sites": [["K", "4a", 0.1345, 0, 0], ["K", "8c", 0.1201, 0.3437, 0.1234], ["Li", "4b", 0, 0.9892, 0.25], ["P", "8c", 0.134, 0.3078, 0.8447], ["O", "4b", 0, 0.6223, 0.25], ["O", "8c", 0.0192, 0.3235, 0.5659], ["O", "8c", 0.1577, 0.1001, 0.3523], ["O", "8c", 0.1865, 0.1521, 0.8187]], "relaxed_in": "r²SCAN", "starting_structure": "a calculated one from the Materials Project"}, "values": {"conductivity_W_per_m_K": null}, "ground_state": {"method": "r²SCAN", "program": "dft", "energy_above_hull_meV_per_atom": 0, "magnetic_order": "none"}, "notes_on_the_results": {"notes": ["The conductivity isn't settled, since the fitted force constants give imaginary phonons, among them one of 20i cm⁻¹ at q = (0, 2/3, 0) (in the Brillouin zone of C222_1), with 66% of its kinetic energy on O (32% on O2 and 24% on O1) and 30% on K (16% on K2 and 14% on K1), so the crystal may be unstable at 0 K in this method, though the error from the fit or the k-points can be as large in a soft mode.", "With the imaginary modes simply left out, phono3py gives 0.83 W/(m K) at 300 K, as a mean over directions, with principal values from 0.71 to 0.94. That is by relaxation times and tunnelling, and without four-phonon scattering. It may be far off, and counts as no value. In our test in DFT, five real crystals with modes of up to 110i cm⁻¹ came out at 0.3 to 1.9 times their measured conductivities.", "Its harmonic spectrum, by frozen waves, leaves it unsettled whether any mode is imaginary. The lowest came out at 3i cm⁻¹ at the zone-boundary point q = (1, 0, 0) ≡ (0, 1, 0)."]}, "run_times": {"this_property": ["Drawing of randomly displaced supercells: 3 s on 4 vCPUs (AMD EPYC).", "r²SCAN single point, 68 runs: from 7 s (104 atoms, 2 k-points) to 39 s (130 atoms, 2×2×2 k-mesh) on 16 vCPUs (AMD EPYC), summing to 15 min.", "r²SCAN single point, 6 runs (78 atoms, 2 k-points): 14 to 17 s each on 4 vCPUs (AMD EPYC), summing to 90 s.", "r²SCAN DFPT permittivity and Born charges with their ground state (26 atoms, 24 k-points, further k-points of its own for the field's response): 16 s on 16 vCPUs (AMD EPYC).", "phono3py, harmonic phonons, after a fit of force constants to given forces (26 atoms, 210 q-points): 4.8 min on 16 vCPUs (Intel Xeon).", "phono3py, phonon Boltzmann transport by relaxation times with three-phonon scattering, after a fit of force constants to given forces (26 atoms, 210 q-points): 4.7 min on 16 vCPUs (Intel Xeon).", "Together these used 6.8 vCPU-hours."]}}